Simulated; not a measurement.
{"material": "amorphous B₀.₇Dy₀.₃O₁.₅ on 4H-SiC", "family": "amorphous insulators on GaN and silicon carbide", "design": {"channel": "4H-SiC", "host": "B", "guest": "Dy", "share": 0.3, "nitrogen": 0}, "what": "one periodic stack of amorphous B₀.₇Dy₀.₃O₁.₅ and 4H-SiC(0001), with two interfaces", "formula": "Dy13B31C120H24O78Si120", "method": "Quenched from the melt with the learned potential PET-MAD, and partly relaxed in r²SCAN (our DFT code) with the channel's inner planes held. The barriers use this stack's line-up, HSE06 edges for the channel, and dielectric-dependent PBE0 edges for the vibrating glass. The channel is two mirrored halves, whose backs are capped with hydrogen and face each other across a gap.", "check_against_measurements": {"summary": "Barriers for holes were compared with 18 photoemission values from three groups, mostly of simple oxides on GaN. A change of insulator within one group's values was 0.63 eV off, against 1.03 eV for predicting no change, but among the metal oxides alone it was hardly better than predicting no change. Barriers for electrons failed the same check (1.6 eV off, no better than no change), and oxynitrides, the interface's own dipole and the other properties are unchecked.", "properties": {"barrier for holes": {"bar": "missed, with an error in a change of 0.63 eV, where 0.5 was allowed and predicting no change gives 1.03", "least_change_taken_as_resolved": "0.65 eV"}}, "failed": {"barrier for electrons": "an error in a change of 1.63 eV, against a bar of 0.50 and 1.60 for predicting no change"}}, "known_limit": "Against 12 measured cases on GaN and SiC, ten of this method's conduction edges were within about 0.8 eV, as often high as low. MgO's was about 3 eV too low, and that of an oxide of Al and Ti 1.5 eV too high. So a change in the barrier for electrons between insulators was no better than predicting none. Where our DFT code holds a lanthanide's 4f shell in the core, it uses pslibrary's PAW files with an added f projector. That projector was set by agreement with VASP, so a repeat in VASP isn't wholly independent.", "caveats": ["The learned potential treated Dy as Y. DFT has Dy with its 4f shell in the core, so the edges leave out any 4f levels.", "By our own rule, a cell is partly crystallised if its cations' strongest Bragg peak is over half a perfect crystal's. Glassy ones have 0.15 to 0.4 of it, and some lie between.", "The hybrid's gaps of these glasses can miss those of real films by about 2 eV either way. Silica's is 9.9 eV against a measured 8.9 (Afanas'ev and Stesmans, 2000), and MgO's barriers on GaN are 2.3 eV for holes and 0.1 for electrons, against a measured 1.2 and 2.8 (Supardan and colleagues, 2019)."], "quench_ps": 13.8, "partly_crystallised": false, "strongest_bragg_peak_of_the_cations": 0.197, "barriers_ev": {"electrons": 3.076, "holes": 1.874}, "r2scan_gap_at_one_k_point_ev": 2.432, "largest_force_left_ev_angstrom": 0.098, "structure_from_learned_potential": {"lattice_angstrom": [[9.228, 5.328, 0.0], [-9.228, 5.328, 0.0], [0.0, 0.0, 46.253]], "sites_fractional": [["Si", 0.0012, 0.5036, 0.5915], ["Si", 0.1619, 0.8253, 0.5932], ["Si", 0.9933, 0.9909, 0.5923], ["Si", 0.1562, 0.3291, 0.5924], ["Si", 0.3364, 0.6682, 0.5924], ["Si", 0.3318, 0.1707, 0.5927], ["Si", 0.494, 0.4912, 0.592], ["Si", 0.6564, 0.8279, 0.5931], ["Si", 0.504, 0.0096, 0.5938], ["Si", 0.6646, 0.3306, 0.5906], ["Si", 0.8306, 0.6681, 0.5911], ["Si", 0.8349, 0.1674, 0.5911], ["C", 0.1695, 0.6664, 0.5784], ["C", 0.3302, 0.9993, 0.5815], ["C", 0.1603, 0.1629, 0.5798], ["C", 0.3286, 0.4964, 0.5796], ["C", 0.4982, 0.8383, 0.5793], ["C", 0.4986, 0.3305, 0.5774], ["C", 0.6603, 0.6634, 0.5793], ["C", 0.8278, 0.9946, 0.5796], ["C", 0.6682, 0.1666, 0.5778], ["C", 0.8317, 0.5009, 0.5793], ["C", 0.9999, 0.8305, 0.578], ["C", 0.9971, 0.3356, 0.5777], ["Si", 0.1676, 0.6668, 0.5378], ["Si", 0.3326, 0.9997, 0.539], ["Si", 0.1654, 0.1659, 0.5384], ["Si", 0.3321, 0.4992, 0.5383], ["Si", 0.4999, 0.8349, 0.5383], ["Si", 0.4997, 0.3329, 0.5374], ["Si", 0.6653, 0.6661, 0.5381], ["Si", 0.8319, 0.9985, 0.5383], ["Si", 0.6668, 0.1662, 0.5375], ["Si", 0.833, 0.5002, 0.538], ["Si", 0.0005, 0.8331, 0.5377], ["Si", 0.9997, 0.3342, 0.5375], ["C", 0.1667, 0.5, 0.5246], ["C", 0.3333, 0.8333, 0.5246], ["C", 0.1667, 1.0, 0.5246], ["C", 0.3333, 0.3333, 0.5246], ["C", 0.5, 0.6667, 0.5246], ["C", 0.5, 0.1667, 0.5246], ["C", 0.6667, 0.5, 0.5246], ["C", 0.8333, 0.8333, 0.5246], ["C", 0.6667, 1.0, 0.5246], ["C", 0.8333, 0.3333, 0.5246], ["C", 0.0, 0.6667, 0.5246], ["C", 0.0, 0.1667, 0.5246], ["Si", 0.1667, 0.5, 0.4836], ["Si", 0.3333, 0.8333, 0.4836], ["Si", 0.1667, 1.0, 0.4836], ["Si", 0.3333, 0.3333, 0.4836], ["Si", 0.5, 0.6667, 0.4836], ["Si", 0.5, 0.1667, 0.4836], ["Si", 0.6667, 0.5, 0.4836], ["Si", 0.8333, 0.8333, 0.4836], ["Si", 0.6667, 1.0, 0.4836], ["Si", 0.8333, 0.3333, 0.4836], ["Si", 0.0, 0.6667, 0.4836], ["Si", 0.0, 0.1667, 0.4836], ["C", 0.1667, 0.6667, 0.47], ["C", 0.3333, 0.0, 0.47], ["C", 0.1667, 0.1667, 0.47], ["C", 0.3333, 0.5, 0.47], ["C", 0.5, 0.8333, 0.47], ["C", 0.5, 0.3333, 0.47], ["C", 0.6667, 0.6667, 0.47], ["C", 0.8333, 0.0, 0.47], ["C", 0.6667, 0.1667, 0.47], ["C", 0.8333, 0.5, 0.47], ["C", 0.0, 0.8333, 0.47], ["C", 0.0, 0.3333, 0.47], ["Si", 0.1667, 0.6667, 0.4292], ["Si", 0.3333, 0.0, 0.4292], ["Si", 0.1667, 0.1667, 0.4292], ["Si", 0.3333, 0.5, 0.4292], ["Si", 0.5, 0.8333, 0.4292], ["Si", 0.5, 0.3333, 0.4292], ["Si", 0.6667, 0.6667, 0.4292], ["Si", 0.8333, 0.0, 0.4292], ["Si", 0.6667, 0.1667, 0.4292], ["Si", 0.8333, 0.5, 0.4292], ["Si", 0.0, 0.8333, 0.4292], ["Si", 0.0, 0.3333, 0.4292], ["C", 1.0, 0.5, 0.4157], ["C", 0.1667, 0.8333, 0.4157], ["C", 0.0, 0.0, 0.4157], ["C", 0.1667, 0.3333, 0.4157], ["C", 0.3333, 0.6667, 0.4157], ["C", 0.3333, 0.1667, 0.4157], ["C", 0.5, 0.5, 0.4157], ["C", 0.6667, 0.8333, 0.4157], ["C", 0.5, 1.0, 0.4157], ["C", 0.6667, 0.3333, 0.4157], ["C", 0.8333, 0.6667, 0.4157], ["C", 0.8333, 0.1667, 0.4157], ["Si", 1.0, 0.5, 0.3747], ["Si", 0.1667, 0.8333, 0.3747], ["Si", 0.0, 0.0, 0.3747], ["Si", 0.1667, 0.3333, 0.3747], ["Si", 0.3333, 0.6667, 0.3747], ["Si", 0.3333, 0.1667, 0.3747], ["Si", 0.5, 0.5, 0.3747], ["Si", 0.6667, 0.8333, 0.3747], ["Si", 0.5, 1.0, 0.3747], ["Si", 0.6667, 0.3333, 0.3747], ["Si", 0.8333, 0.6667, 0.3747], ["Si", 0.8333, 0.1667, 0.3747], ["C", 0.1667, 0.6667, 0.3611], ["C", 0.3333, 0.0, 0.3611], ["C", 0.1667, 0.1667, 0.3611], ["C", 0.3333, 0.5, 0.3611], ["C", 0.5, 0.8333, 0.3611], ["C", 0.5, 0.3333, 0.3611], ["C", 0.6667, 0.6667, 0.3611], ["C", 0.8333, 0.0, 0.3611], ["C", 0.6667, 0.1667, 0.3611], ["C", 0.8333, 0.5, 0.3611], ["C", 0.0, 0.8333, 0.3611], ["C", 0.0, 0.3333, 0.3611], ["H", 0.1667, 0.6667, 0.338], ["H", 0.3333, 0.0, 0.338], ["H", 0.1667, 0.1667, 0.338], ["H", 0.3333, 0.5, 0.338], ["H", 0.5, 0.8333, 0.338], ["H", 0.5, 0.3333, 0.338], ["H", 0.6667, 0.6667, 0.338], ["H", 0.8333, 0.0, 0.338], ["H", 0.6667, 0.1667, 0.338], ["H", 0.8333, 0.5, 0.338], ["H", 0.0, 0.8333, 0.338], ["H", 0.0, 0.3333, 0.338], ["Si", 0.0016, 0.5094, 0.9988], ["Si", 0.1674, 0.8317, 0.0025], ["Si", 0.0027, 0.0013, 0.0001], ["Si", 0.1698, 0.3387, 0.9988], ["Si", 0.3333, 0.6613, 0.9997], ["Si", 0.3349, 0.1649, 0.9988], ["Si", 0.502, 0.4938, 0.0007], ["Si", 0.6697, 0.828, 0.9995], ["Si", 0.5021, 0.0019, 0.9999], ["Si", 0.6624, 0.3355, 0.0005], ["Si", 0.8312, 0.6701, 0.0008], ["Si", 0.8245, 0.164, 0.9989], ["C", 0.1693, 0.6656, 0.0144], ["C", 0.3345, 0.9985, 0.0136], ["C", 0.1685, 0.1704, 0.0123], ["C", 0.3361, 0.4991, 0.0137], ["C", 0.5015, 0.8323, 0.0115], ["C", 0.4972, 0.3293, 0.0151], ["C", 0.6645, 0.6637, 0.0148], ["C", 0.833, 0.0006, 0.0126], ["C", 0.6644, 0.1685, 0.0139], ["C", 0.8333, 0.5024, 0.0128], ["C", 0.0008, 0.834, 0.0143], ["C", 0.9972, 0.3349, 0.0105], ["Si", 0.1671, 0.666, 0.0548], ["Si", 0.3341, 0.0003, 0.0545], ["Si", 0.1674, 0.168, 0.0538], ["Si", 0.334, 0.4996, 0.0545], ["Si", 0.5002, 0.8329, 0.0538], ["Si", 0.4992, 0.3324, 0.0549], ["Si", 0.666, 0.666, 0.0549], ["Si", 0.8333, 0.0002, 0.054], ["Si", 0.666, 0.1671, 0.0545], ["Si", 0.8334, 0.5004, 0.0542], ["Si", 0.9999, 0.8335, 0.0548], ["Si", 0.9992, 0.3336, 0.0534], ["C", 0.1667, 0.5, 0.0679], ["C", 0.3333, 0.8333, 0.0679], ["C", 0.1667, 1.0, 0.0679], ["C", 0.3333, 0.3333, 0.0679], ["C", 0.5, 0.6667, 0.0679], ["C", 0.5, 0.1667, 0.0679], ["C", 0.6667, 0.5, 0.0679], ["C", 0.8333, 0.8333, 0.0679], ["C", 0.6667, 1.0, 0.0679], ["C", 0.8333, 0.3333, 0.0679], ["C", 0.0, 0.6667, 0.0679], ["C", 0.0, 0.1667, 0.0679], ["Si", 0.1667, 0.5, 0.1089], ["Si", 0.3333, 0.8333, 0.1089], ["Si", 0.1667, 1.0, 0.1089], ["Si", 0.3333, 0.3333, 0.1089], ["Si", 0.5, 0.6667, 0.1089], ["Si", 0.5, 0.1667, 0.1089], ["Si", 0.6667, 0.5, 0.1089], ["Si", 0.8333, 0.8333, 0.1089], ["Si", 0.6667, 1.0, 0.1089], ["Si", 0.8333, 0.3333, 0.1089], ["Si", 0.0, 0.6667, 0.1089], ["Si", 0.0, 0.1667, 0.1089], ["C", 0.1667, 0.6667, 0.1225], ["C", 0.3333, 0.0, 0.1225], ["C", 0.1667, 0.1667, 0.1225], ["C", 0.3333, 0.5, 0.1225], ["C", 0.5, 0.8333, 0.1225], ["C", 0.5, 0.3333, 0.1225], ["C", 0.6667, 0.6667, 0.1225], ["C", 0.8333, 0.0, 0.1225], ["C", 0.6667, 0.1667, 0.1225], ["C", 0.8333, 0.5, 0.1225], ["C", 0.0, 0.8333, 0.1225], ["C", 0.0, 0.3333, 0.1225], ["Si", 0.1667, 0.6667, 0.1633], ["Si", 0.3333, 0.0, 0.1633], ["Si", 0.1667, 0.1667, 0.1633], ["Si", 0.3333, 0.5, 0.1633], ["Si", 0.5, 0.8333, 0.1633], ["Si", 0.5, 0.3333, 0.1633], ["Si", 0.6667, 0.6667, 0.1633], ["Si", 0.8333, 0.0, 0.1633], ["Si", 0.6667, 0.1667, 0.1633], ["Si", 0.8333, 0.5, 0.1633], ["Si", 0.0, 0.8333, 0.1633], ["Si", 0.0, 0.3333, 0.1633], ["C", 1.0, 0.5, 0.1768], ["C", 0.1667, 0.8333, 0.1768], ["C", 0.0, 0.0, 0.1768], ["C", 0.1667, 0.3333, 0.1768], ["C", 0.3333, 0.6667, 0.1768], ["C", 0.3333, 0.1667, 0.1768], ["C", 0.5, 0.5, 0.1768], ["C", 0.6667, 0.8333, 0.1768], ["C", 0.5, 1.0, 0.1768], ["C", 0.6667, 0.3333, 0.1768], ["C", 0.8333, 0.6667, 0.1768], ["C", 0.8333, 0.1667, 0.1768], ["Si", 1.0, 0.5, 0.2177], ["Si", 0.1667, 0.8333, 0.2177], ["Si", 0.0, 0.0, 0.2177], ["Si", 0.1667, 0.3333, 0.2177], ["Si", 0.3333, 0.6667, 0.2177], ["Si", 0.3333, 0.1667, 0.2177], ["Si", 0.5, 0.5, 0.2177], ["Si", 0.6667, 0.8333, 0.2177], ["Si", 0.5, 1.0, 0.2177], ["Si", 0.6667, 0.3333, 0.2177], ["Si", 0.8333, 0.6667, 0.2177], ["Si", 0.8333, 0.1667, 0.2177], ["C", 0.1667, 0.6667, 0.2314], ["C", 0.3333, 0.0, 0.2314], ["C", 0.1667, 0.1667, 0.2314], ["C", 0.3333, 0.5, 0.2314], ["C", 0.5, 0.8333, 0.2314], ["C", 0.5, 0.3333, 0.2314], ["C", 0.6667, 0.6667, 0.2314], ["C", 0.8333, 0.0, 0.2314], ["C", 0.6667, 0.1667, 0.2314], ["C", 0.8333, 0.5, 0.2314], ["C", 0.0, 0.8333, 0.2314], ["C", 0.0, 0.3333, 0.2314], ["H", 0.1667, 0.6667, 0.2545], ["H", 0.3333, 0.0, 0.2545], ["H", 0.1667, 0.1667, 0.2545], ["H", 0.3333, 0.5, 0.2545], ["H", 0.5, 0.8333, 0.2545], ["H", 0.5, 0.3333, 0.2545], ["H", 0.6667, 0.6667, 0.2545], ["H", 0.8333, 0.0, 0.2545], ["H", 0.6667, 0.1667, 0.2545], ["H", 0.8333, 0.5, 0.2545], ["H", 0.0, 0.8333, 0.2545], ["H", 0.0, 0.3333, 0.2545], ["O", 0.2934, 0.0898, 0.8864], ["O", 0.0145, 0.5265, 0.6268], ["B", 0.3185, 0.5783, 0.8969], ["O", 0.4633, 0.6589, 0.9033], ["O", 0.0549, 0.6426, 0.672], ["Dy", 0.7084, 0.7742, 0.8198], ["B", 0.5627, 0.2833, 0.756], ["O", 0.0191, 0.5541, 0.9637], ["O", 0.6362, 0.2108, 0.671], ["O", 0.9219, 0.9477, 0.8023], ["B", 0.0109, 0.0326, 0.9375], ["O", 0.825, 0.3781, 0.7013], ["O", 0.0091, 0.4414, 0.8388], ["O", 0.1232, 0.0366, 0.9209], ["B", 0.9867, 0.2578, 0.6414], ["Dy", 0.3054, 0.9958, 0.9306], ["B", 0.9905, 0.9616, 0.8286], ["B", 0.1246, 0.2664, 0.7238], ["O", 0.7827, 0.1475, 0.964], ["O", 0.952, 0.2991, 0.779], ["O", 0.1203, 0.3122, 0.6273], ["O", 0.5119, 0.4751, 0.9655], ["O", 0.6101, 0.6856, 0.8635], ["O", 0.8702, 0.6764, 0.8265], ["O", 0.481, 0.6988, 0.6721], ["O", 0.7551, 0.706, 0.7752], ["B", 0.552, 0.9582, 0.9006], ["O", 0.8587, 0.0039, 0.6889], ["Dy", 0.8871, 0.0851, 0.8823], ["O", 0.1307, 0.6727, 0.7836], ["O", 0.4503, 0.5839, 0.8091], ["O", 0.5451, 0.9151, 0.6995], ["Dy", 0.7514, 0.1144, 0.7016], ["O", 0.6269, 0.2768, 0.7781], ["B", 0.6042, 0.188, 0.6417], ["O", 0.9675, 0.9554, 0.6274], ["Dy", 0.9984, 0.7978, 0.7861], ["O", 0.9006, 0.9312, 0.8521], ["O", 0.6235, 0.8026, 0.6286], ["Dy", 0.7273, 0.1548, 0.7991], ["O", 0.4756, 0.465, 0.6269], ["B", 0.9135, 0.9205, 0.6906], ["O", 0.9906, 0.2631, 0.7283], ["Dy", 0.6684, 0.5577, 0.8934], ["B", 0.5642, 0.3937, 0.9506], ["B", 0.9377, 0.6594, 0.8497], ["O", 0.5067, 0.053, 0.8252], ["O", 0.6089, 0.9125, 0.8085], ["O", 0.5123, 0.5385, 0.7605], ["O", 0.8827, 0.8095, 0.6698], ["Dy", 0.2882, 0.9486, 0.8507], ["O", 0.7487, 0.7328, 0.9215], ["O", 0.8564, 0.1803, 0.6262], ["Dy", 0.469, 0.4499, 0.7079], ["B", 0.3961, 0.3333, 0.6425], ["O", 0.8216, 0.685, 0.9658], ["O", 0.1401, 0.1503, 0.727], ["O", 0.3172, 0.634, 0.9641], ["B", 0.1797, 0.1117, 0.8936], ["O", 0.9105, 0.0533, 0.9267], ["O", 0.4177, 0.931, 0.8968], ["O", 0.4278, 0.6762, 0.7212], ["O", 0.0882, 0.7182, 0.8525], ["B", 0.4873, 0.775, 0.6975], ["Dy", 0.0483, 0.5444, 0.8874], ["B", 0.4357, 0.5685, 0.7808], ["B", 0.6551, 0.0733, 0.9493], ["O", 0.5313, 0.0512, 0.6292], ["O", 0.5192, 0.0109, 0.9634], ["O", 0.1171, 0.7148, 0.922], ["O", 0.9142, 0.3106, 0.8824], ["O", 0.8388, 0.6912, 0.6263], ["O", 0.553, 0.3813, 0.922], ["Dy", 0.2201, 0.5829, 0.8191], ["B", 0.0986, 0.6453, 0.7554], ["O", 0.6574, 0.3128, 0.6258], ["O", 0.371, 0.3337, 0.67], ["O", 0.9919, 0.9027, 0.7125], ["O", 0.9792, 0.6359, 0.7432], ["O", 0.3618, 0.68, 0.628], ["Dy", 0.8728, 0.6376, 0.703], ["B", 0.7504, 0.7446, 0.9501], ["O", 0.123, 0.1795, 0.8802], ["O", 0.3442, 0.2014, 0.6273], ["O", 0.0145, 0.9922, 0.9657], ["O", 0.9779, 0.2816, 0.6692], ["B", 0.7081, 0.3535, 0.6843], ["O", 0.1675, 0.8188, 0.9667], ["B", 0.0956, 0.6896, 0.9501], ["O", 0.8573, 0.5715, 0.8729], ["B", 0.32, 0.6337, 0.7414], ["O", 0.224, 0.5028, 0.9199], ["O", 0.6478, 0.3453, 0.9654], ["O", 0.2297, 0.3966, 0.7142], ["B", 0.6617, 0.6314, 0.7544], ["O", 0.367, 0.8031, 0.8295], ["O", 0.6155, 0.8959, 0.8828], ["B", 0.0898, 0.0054, 0.7331], ["B", 0.9036, 0.2293, 0.7545], ["O", 0.2598, 0.574, 0.8711], ["O", 0.1334, 0.9583, 0.7546], ["O", 0.7625, 0.1238, 0.7495], ["B", 0.4913, 0.7294, 0.643], ["O", 0.6529, 0.0575, 0.92], ["O", 0.6829, 0.8111, 0.9645], ["O", 0.1386, 0.7886, 0.6284], ["O", 0.1836, 0.3712, 0.9633], ["B", 0.8957, 0.8215, 0.6406], ["B", 0.5626, 0.7475, 0.8825], ["B", 0.9211, 0.3131, 0.8523], ["O", 0.123, 0.9681, 0.8268], ["B", 0.4955, 0.9201, 0.8212], ["O", 0.6708, 0.4547, 0.6817], ["B", 0.0704, 0.6549, 0.6429], ["B", 0.2451, 0.5028, 0.9494], ["O", 0.5034, 0.2918, 0.7331], ["Dy", 0.0681, 0.4644, 0.6969], ["O", 0.3443, 0.1539, 0.9645], ["O", 0.8427, 0.1822, 0.8392], ["O", 0.3233, 0.5851, 0.7686], ["O", 0.1942, 0.6351, 0.7345], ["O", 0.6901, 0.6313, 0.7256]]}, "structure_after_r2scan": {"lattice_angstrom": [[9.228, 5.328, 0.0], [-9.228, 5.328, 0.0], [0.0, 0.0, 46.253]], "sites_fractional": [["Si", 0.0025, 0.5039, 0.5917], ["Si", 0.1637, 0.8259, 0.5932], ["Si", 0.9954, 0.9919, 0.5924], ["Si", 0.1588, 0.3297, 0.5922], ["Si", 0.337, 0.6679, 0.5924], ["Si", 0.3329, 0.1707, 0.5928], ["Si", 0.4952, 0.4914, 0.5922], ["Si", 0.6575, 0.8279, 0.5935], ["Si", 0.5059, 0.0101, 0.5942], ["Si", 0.6656, 0.3312, 0.5909], ["Si", 0.832, 0.6691, 0.5917], ["Si", 0.8368, 0.1681, 0.5913], ["C", 0.1705, 0.6665, 0.5784], ["C", 0.3319, 0.9997, 0.5817], ["C", 0.1619, 0.1632, 0.5796], ["C", 0.3302, 0.4971, 0.5795], ["C", 0.4993, 0.8386, 0.5795], ["C", 0.4999, 0.331, 0.5775], ["C", 0.6618, 0.6637, 0.5796], ["C", 0.8291, 0.9951, 0.58], ["C", 0.6699, 0.1674, 0.5781], ["C", 0.8327, 0.5015, 0.5796], ["C", 0.0012, 0.8311, 0.5781], ["C", 0.9987, 0.336, 0.5778], ["Si", 0.1678, 0.6667, 0.5379], ["Si", 0.333, 0.9996, 0.539], ["Si", 0.1656, 0.1657, 0.5384], ["Si", 0.3323, 0.4992, 0.5383], ["Si", 0.5001, 0.8351, 0.5384], ["Si", 0.4999, 0.333, 0.5375], ["Si", 0.6656, 0.666, 0.5383], ["Si", 0.8319, 0.9984, 0.5384], ["Si", 0.6671, 0.1663, 0.5377], ["Si", 0.8331, 0.5003, 0.5382], ["Si", 0.0007, 0.8331, 0.5378], ["Si", 0.9999, 0.3343, 0.5376], ["C", 0.1667, 0.5, 0.5246], ["C", 0.3333, 0.8333, 0.5246], ["C", 0.1667, 1.0, 0.5246], ["C", 0.3333, 0.3333, 0.5246], ["C", 0.5, 0.6667, 0.5246], ["C", 0.5, 0.1667, 0.5246], ["C", 0.6667, 0.5, 0.5246], ["C", 0.8333, 0.8333, 0.5246], ["C", 0.6667, 1.0, 0.5246], ["C", 0.8333, 0.3333, 0.5246], ["C", 0.0, 0.6667, 0.5246], ["C", 0.0, 0.1667, 0.5246], ["Si", 0.1667, 0.5, 0.4836], ["Si", 0.3333, 0.8333, 0.4836], ["Si", 0.1667, 1.0, 0.4836], ["Si", 0.3333, 0.3333, 0.4836], ["Si", 0.5, 0.6667, 0.4836], ["Si", 0.5, 0.1667, 0.4836], ["Si", 0.6667, 0.5, 0.4836], ["Si", 0.8333, 0.8333, 0.4836], ["Si", 0.6667, 1.0, 0.4836], ["Si", 0.8333, 0.3333, 0.4836], ["Si", 0.0, 0.6667, 0.4836], ["Si", 0.0, 0.1667, 0.4836], ["C", 0.1667, 0.6667, 0.47], ["C", 0.3333, 0.0, 0.47], ["C", 0.1667, 0.1667, 0.47], ["C", 0.3333, 0.5, 0.47], ["C", 0.5, 0.8333, 0.47], ["C", 0.5, 0.3333, 0.47], ["C", 0.6667, 0.6667, 0.47], ["C", 0.8333, 0.0, 0.47], ["C", 0.6667, 0.1667, 0.47], ["C", 0.8333, 0.5, 0.47], ["C", 0.0, 0.8333, 0.47], ["C", 0.0, 0.3333, 0.47], ["Si", 0.1667, 0.6667, 0.4292], ["Si", 0.3333, 0.0, 0.4292], ["Si", 0.1667, 0.1667, 0.4292], ["Si", 0.3333, 0.5, 0.4292], ["Si", 0.5, 0.8333, 0.4292], ["Si", 0.5, 0.3333, 0.4292], ["Si", 0.6667, 0.6667, 0.4292], ["Si", 0.8333, 0.0, 0.4292], ["Si", 0.6667, 0.1667, 0.4292], ["Si", 0.8333, 0.5, 0.4292], ["Si", 0.0, 0.8333, 0.4292], ["Si", 0.0, 0.3333, 0.4292], ["C", 1.0, 0.5, 0.4157], ["C", 0.1667, 0.8333, 0.4157], ["C", 0.0, 0.0, 0.4157], ["C", 0.1667, 0.3333, 0.4157], ["C", 0.3333, 0.6667, 0.4157], ["C", 0.3333, 0.1667, 0.4157], ["C", 0.5, 0.5, 0.4157], ["C", 0.6667, 0.8333, 0.4157], ["C", 0.5, 1.0, 0.4157], ["C", 0.6667, 0.3333, 0.4157], ["C", 0.8333, 0.6667, 0.4157], ["C", 0.8333, 0.1667, 0.4157], ["Si", 1.0, 0.5, 0.3747], ["Si", 0.1667, 0.8333, 0.3747], ["Si", 0.0, 0.0, 0.3747], ["Si", 0.1667, 0.3333, 0.3747], ["Si", 0.3333, 0.6667, 0.3747], ["Si", 0.3333, 0.1667, 0.3747], ["Si", 0.5, 0.5, 0.3747], ["Si", 0.6667, 0.8333, 0.3747], ["Si", 0.5, 1.0, 0.3747], ["Si", 0.6667, 0.3333, 0.3747], ["Si", 0.8333, 0.6667, 0.3747], ["Si", 0.8333, 0.1667, 0.3747], ["C", 0.1667, 0.6667, 0.3611], ["C", 0.3333, 0.0, 0.3611], ["C", 0.1667, 0.1667, 0.3611], ["C", 0.3333, 0.5, 0.3611], ["C", 0.5, 0.8333, 0.3611], ["C", 0.5, 0.3333, 0.3611], ["C", 0.6667, 0.6667, 0.3611], ["C", 0.8333, 0.0, 0.3611], ["C", 0.6667, 0.1667, 0.3611], ["C", 0.8333, 0.5, 0.3611], ["C", 0.0, 0.8333, 0.3611], ["C", 0.0, 0.3333, 0.3611], ["H", 0.1667, 0.6667, 0.338], ["H", 0.3333, 0.0, 0.338], ["H", 0.1667, 0.1667, 0.338], ["H", 0.3333, 0.5, 0.338], ["H", 0.5, 0.8333, 0.338], ["H", 0.5, 0.3333, 0.338], ["H", 0.6667, 0.6667, 0.338], ["H", 0.8333, 0.0, 0.338], ["H", 0.6667, 0.1667, 0.338], ["H", 0.8333, 0.5, 0.338], ["H", 0.0, 0.8333, 0.338], ["H", 0.0, 0.3333, 0.338], ["Si", 0.0019, 0.5095, 0.9989], ["Si", 0.1673, 0.8322, 0.0028], ["Si", 0.0027, 0.0022, 0.9999], ["Si", 0.1704, 0.3395, 0.9986], ["Si", 0.3339, 0.6621, 0.0001], ["Si", 0.3349, 0.1645, 0.9985], ["Si", 0.5024, 0.4945, 0.0009], ["Si", 0.6703, 0.8288, 0.9996], ["Si", 0.5023, 0.0018, 1.0], ["Si", 0.6629, 0.3361, 0.0006], ["Si", 0.8316, 0.6703, 0.001], ["Si", 0.825, 0.1644, 0.9991], ["C", 0.1695, 0.666, 0.0145], ["C", 0.3348, 0.9986, 0.0136], ["C", 0.1687, 0.1708, 0.0121], ["C", 0.3366, 0.4995, 0.0138], ["C", 0.502, 0.8326, 0.0116], ["C", 0.4971, 0.3293, 0.015], ["C", 0.6647, 0.6642, 0.0149], ["C", 0.8336, 0.0012, 0.0127], ["C", 0.6647, 0.1691, 0.014], ["C", 0.8338, 0.5026, 0.0129], ["C", 0.0009, 0.835, 0.0143], ["C", 0.9978, 0.3353, 0.0104], ["Si", 0.1671, 0.666, 0.0548], ["Si", 0.3342, 0.0003, 0.0544], ["Si", 0.1676, 0.1681, 0.0536], ["Si", 0.3342, 0.4996, 0.0544], ["Si", 0.5003, 0.8329, 0.0538], ["Si", 0.4989, 0.3321, 0.0548], ["Si", 0.666, 0.666, 0.0549], ["Si", 0.8334, 0.0002, 0.0539], ["Si", 0.6659, 0.1672, 0.0545], ["Si", 0.8334, 0.5004, 0.0541], ["Si", 0.9998, 0.8336, 0.0547], ["Si", 0.9993, 0.3335, 0.0533], ["C", 0.1667, 0.5, 0.0679], ["C", 0.3333, 0.8333, 0.0679], ["C", 0.1667, 1.0, 0.0679], ["C", 0.3333, 0.3333, 0.0679], ["C", 0.5, 0.6667, 0.0679], ["C", 0.5, 0.1667, 0.0679], ["C", 0.6667, 0.5, 0.0679], ["C", 0.8333, 0.8333, 0.0679], ["C", 0.6667, 1.0, 0.0679], ["C", 0.8333, 0.3333, 0.0679], ["C", 0.0, 0.6667, 0.0679], ["C", 0.0, 0.1667, 0.0679], ["Si", 0.1667, 0.5, 0.1089], ["Si", 0.3333, 0.8333, 0.1089], ["Si", 0.1667, 1.0, 0.1089], ["Si", 0.3333, 0.3333, 0.1089], ["Si", 0.5, 0.6667, 0.1089], ["Si", 0.5, 0.1667, 0.1089], ["Si", 0.6667, 0.5, 0.1089], ["Si", 0.8333, 0.8333, 0.1089], ["Si", 0.6667, 1.0, 0.1089], ["Si", 0.8333, 0.3333, 0.1089], ["Si", 0.0, 0.6667, 0.1089], ["Si", 0.0, 0.1667, 0.1089], ["C", 0.1667, 0.6667, 0.1225], ["C", 0.3333, 0.0, 0.1225], ["C", 0.1667, 0.1667, 0.1225], ["C", 0.3333, 0.5, 0.1225], ["C", 0.5, 0.8333, 0.1225], ["C", 0.5, 0.3333, 0.1225], ["C", 0.6667, 0.6667, 0.1225], ["C", 0.8333, 0.0, 0.1225], ["C", 0.6667, 0.1667, 0.1225], ["C", 0.8333, 0.5, 0.1225], ["C", 0.0, 0.8333, 0.1225], ["C", 0.0, 0.3333, 0.1225], ["Si", 0.1667, 0.6667, 0.1633], ["Si", 0.3333, 0.0, 0.1633], ["Si", 0.1667, 0.1667, 0.1633], ["Si", 0.3333, 0.5, 0.1633], ["Si", 0.5, 0.8333, 0.1633], ["Si", 0.5, 0.3333, 0.1633], ["Si", 0.6667, 0.6667, 0.1633], ["Si", 0.8333, 0.0, 0.1633], ["Si", 0.6667, 0.1667, 0.1633], ["Si", 0.8333, 0.5, 0.1633], ["Si", 0.0, 0.8333, 0.1633], ["Si", 0.0, 0.3333, 0.1633], ["C", 1.0, 0.5, 0.1768], ["C", 0.1667, 0.8333, 0.1768], ["C", 0.0, 0.0, 0.1768], ["C", 0.1667, 0.3333, 0.1768], ["C", 0.3333, 0.6667, 0.1768], ["C", 0.3333, 0.1667, 0.1768], ["C", 0.5, 0.5, 0.1768], ["C", 0.6667, 0.8333, 0.1768], ["C", 0.5, 1.0, 0.1768], ["C", 0.6667, 0.3333, 0.1768], ["C", 0.8333, 0.6667, 0.1768], ["C", 0.8333, 0.1667, 0.1768], ["Si", 1.0, 0.5, 0.2177], ["Si", 0.1667, 0.8333, 0.2177], ["Si", 0.0, 0.0, 0.2177], ["Si", 0.1667, 0.3333, 0.2177], ["Si", 0.3333, 0.6667, 0.2177], ["Si", 0.3333, 0.1667, 0.2177], ["Si", 0.5, 0.5, 0.2177], ["Si", 0.6667, 0.8333, 0.2177], ["Si", 0.5, 1.0, 0.2177], ["Si", 0.6667, 0.3333, 0.2177], ["Si", 0.8333, 0.6667, 0.2177], ["Si", 0.8333, 0.1667, 0.2177], ["C", 0.1667, 0.6667, 0.2314], ["C", 0.3333, 0.0, 0.2314], ["C", 0.1667, 0.1667, 0.2314], ["C", 0.3333, 0.5, 0.2314], ["C", 0.5, 0.8333, 0.2314], ["C", 0.5, 0.3333, 0.2314], ["C", 0.6667, 0.6667, 0.2314], ["C", 0.8333, 0.0, 0.2314], ["C", 0.6667, 0.1667, 0.2314], ["C", 0.8333, 0.5, 0.2314], ["C", 0.0, 0.8333, 0.2314], ["C", 0.0, 0.3333, 0.2314], ["H", 0.1667, 0.6667, 0.2545], ["H", 0.3333, 0.0, 0.2545], ["H", 0.1667, 0.1667, 0.2545], ["H", 0.3333, 0.5, 0.2545], ["H", 0.5, 0.8333, 0.2545], ["H", 0.5, 0.3333, 0.2545], ["H", 0.6667, 0.6667, 0.2545], ["H", 0.8333, 0.0, 0.2545], ["H", 0.6667, 0.1667, 0.2545], ["H", 0.8333, 0.5, 0.2545], ["H", 0.0, 0.8333, 0.2545], ["H", 0.0, 0.3333, 0.2545], ["O", 0.2915, 0.0842, 0.8865], ["O", 0.0186, 0.5262, 0.6272], ["B", 0.3366, 0.5859, 0.897], ["O", 0.4814, 0.6682, 0.9032], ["O", 0.0755, 0.645, 0.6721], ["Dy", 0.7257, 0.7836, 0.8191], ["B", 0.5788, 0.2898, 0.7562], ["O", 0.0208, 0.5547, 0.9637], ["O", 0.6575, 0.2157, 0.6708], ["O", 0.9378, 0.9549, 0.8004], ["B", 0.0119, 0.0365, 0.9372], ["O", 0.8499, 0.3849, 0.7008], ["O", 0.0302, 0.4554, 0.8385], ["O", 0.1217, 0.0342, 0.9207], ["B", 0.9927, 0.2561, 0.6412], ["Dy", 0.3024, 0.9893, 0.9306], ["B", 0.0059, 0.9744, 0.8269], ["B", 0.1464, 0.2709, 0.7244], ["O", 0.7831, 0.1479, 0.9644], ["O", 0.9695, 0.3042, 0.7788], ["O", 0.1259, 0.3136, 0.6271], ["O", 0.5134, 0.4769, 0.9657], ["O", 0.6309, 0.7021, 0.8633], ["O", 0.8868, 0.6898, 0.8276], ["O", 0.4785, 0.6951, 0.6721], ["O", 0.7745, 0.7084, 0.7752], ["B", 0.5585, 0.966, 0.9004], ["O", 0.8861, 0.0077, 0.6912], ["Dy", 0.896, 0.0954, 0.8815], ["O", 0.1518, 0.6781, 0.7839], ["O", 0.4752, 0.5931, 0.8083], ["O", 0.5704, 0.9188, 0.6988], ["Dy", 0.7753, 0.1188, 0.7007], ["O", 0.6422, 0.2896, 0.7789], ["B", 0.6138, 0.1895, 0.6419], ["O", 0.975, 0.959, 0.6278], ["Dy", 0.0157, 0.8019, 0.7863], ["O", 0.9147, 0.9488, 0.8501], ["O", 0.6235, 0.8025, 0.6291], ["Dy", 0.742, 0.1633, 0.7981], ["O", 0.4776, 0.465, 0.6271], ["B", 0.9438, 0.9267, 0.6917], ["O", 0.0135, 0.2706, 0.7284], ["Dy", 0.6901, 0.5743, 0.8933], ["B", 0.5727, 0.4029, 0.9506], ["B", 0.9568, 0.673, 0.8503], ["O", 0.521, 0.0622, 0.8246], ["O", 0.6267, 0.9239, 0.8084], ["O", 0.5325, 0.5432, 0.7597], ["O", 0.9105, 0.8162, 0.6705], ["Dy", 0.3023, 0.958, 0.85], ["O", 0.7652, 0.748, 0.9216], ["O", 0.8609, 0.1819, 0.6265], ["Dy", 0.4919, 0.4544, 0.7076], ["B", 0.4036, 0.3324, 0.6426], ["O", 0.8221, 0.6851, 0.966], ["O", 0.1622, 0.1565, 0.7296], ["O", 0.32, 0.6367, 0.9644], ["B", 0.1804, 0.11, 0.8936], ["O", 0.9186, 0.0676, 0.9262], ["O", 0.4234, 0.9358, 0.8964], ["O", 0.4453, 0.6844, 0.722], ["O", 0.1073, 0.7318, 0.8528], ["B", 0.5017, 0.7778, 0.6974], ["Dy", 0.0688, 0.5557, 0.887], ["B", 0.456, 0.5726, 0.7802], ["B", 0.6562, 0.0763, 0.9495], ["O", 0.5372, 0.0522, 0.6297], ["O", 0.5196, 0.0107, 0.9634], ["O", 0.1249, 0.7179, 0.9225], ["O", 0.934, 0.3232, 0.8818], ["O", 0.8427, 0.6947, 0.627], ["O", 0.571, 0.4005, 0.9218], ["Dy", 0.2426, 0.5915, 0.819], ["B", 0.115, 0.647, 0.7559], ["O", 0.658, 0.3132, 0.6261], ["O", 0.3901, 0.3326, 0.6706], ["O", 0.0249, 0.9097, 0.7131], ["O", 0.9955, 0.6414, 0.7445], ["O", 0.361, 0.6777, 0.6281], ["Dy", 0.8972, 0.6416, 0.7033], ["B", 0.7569, 0.7504, 0.9503], ["O", 0.1302, 0.1842, 0.8803], ["O", 0.3449, 0.2008, 0.6273], ["O", 0.0107, 0.9934, 0.9654], ["O", 0.9876, 0.2746, 0.6695], ["B", 0.7311, 0.3582, 0.684], ["O", 0.1676, 0.8191, 0.9671], ["B", 0.0989, 0.6899, 0.9506], ["O", 0.8795, 0.585, 0.8738], ["B", 0.3341, 0.6333, 0.7414], ["O", 0.2407, 0.5098, 0.9197], ["O", 0.6491, 0.3471, 0.9655], ["O", 0.2518, 0.3997, 0.7138], ["B", 0.683, 0.6363, 0.754], ["O", 0.3848, 0.812, 0.8295], ["O", 0.6253, 0.9064, 0.8828], ["B", 0.1183, 0.0117, 0.7344], ["B", 0.9227, 0.2378, 0.754], ["O", 0.2797, 0.5832, 0.8709], ["O", 0.1616, 0.9646, 0.756], ["O", 0.7804, 0.136, 0.7484], ["B", 0.4907, 0.7276, 0.643], ["O", 0.656, 0.0657, 0.9201], ["O", 0.6852, 0.8125, 0.9646], ["O", 0.1427, 0.7893, 0.6285], ["O", 0.1873, 0.3743, 0.9632], ["B", 0.9091, 0.8258, 0.641], ["B", 0.5777, 0.7593, 0.8822], ["B", 0.9384, 0.3274, 0.8516], ["O", 0.1372, 0.9779, 0.8261], ["B", 0.5116, 0.9302, 0.8208], ["O", 0.6925, 0.4591, 0.6823], ["B", 0.081, 0.6563, 0.6429], ["B", 0.2532, 0.5065, 0.9495], ["O", 0.5203, 0.2936, 0.7328], ["Dy", 0.0913, 0.4649, 0.6952], ["O", 0.3434, 0.15, 0.9642], ["O", 0.854, 0.1978, 0.8385], ["O", 0.3397, 0.584, 0.7684], ["O", 0.2055, 0.6298, 0.7347], ["O", 0.7131, 0.6371, 0.7253]]}, "definitions": "The barrier for holes is the channel's valence edge less the insulator's, and that for electrons is the insulator's conduction edge less the channel's. By our own rule, the glass's valence edge passes over one filled level for every 20 anions, which in oxides usually puts it 0.2 to 0.7 eV under the highest, and with nitrogen can put it further. Its conduction edge passes over up to as many empty levels that are spread over fewer than ten atoms.", "run_times": ["r²SCAN and HSE06 on the channel's crystal in our DFT code (8 atoms): 8 s on 16 vCPUs (Intel Xeon).", "melt, quench and vibrations of the glass with PET-MAD, 6 runs (125 atoms): 1,876 to 4,051 s each on 4 vCPUs (AMD EPYC, Intel Xeon).", "r²SCAN relaxation of the glass in our DFT code, 6 runs (125 atoms): 214 to 1,326 s each on 16 vCPUs (AMD EPYC, Intel Xeon).", "levels of the glass in our DFT code, once with HSE06 and twice with dielectric-dependent PBE0, 6 runs (125 atoms): 291 to 507 s each on 16 vCPUs (AMD EPYC, Intel Xeon).", "melt and quench of the insulator on the channel with PET-MAD, 10 runs (290 atoms): 1,054 to 2,074 s each on 16 vCPUs (AMD EPYC, Intel Xeon).", "r²SCAN relaxation of the stack in our DFT code, 10 runs (386 atoms): 244 to 635 s each on 16 vCPUs (AMD EPYC, Intel Xeon)."]}